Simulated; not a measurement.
{"formula": "TmMo6S8", "space_group": "R-3", "property": "Bader charges", "method": {"name": "r²SCAN, with Bader's analysis of the density", "program": "our DFT code", "known_error": "In our tests on ten compounds of lanthanides with 4f in the core, our DFT code's charge on the lanthanide was 0.03 to 0.08 e higher than VASP's, and no other element's differed by more."}, "notes": ["A Bader charge is not an oxidation state: in a salt it's usually smaller, and in an alloy it also counts how the atoms share the space.", "Our own script averages the atoms' charges, and gives any maximum of the density on a bond between two like atoms of a non-metal or metalloid to those atoms.", "Electrons between the atoms, as in an electride, count as an atom's unless the density has a maximum there.", "The remaining notes are on the crystal's structure and ground state.", "Tm is calculated as trivalent, with its 4f electrons held in the core, so their moment and levels are left out. Its PAW file is pslibrary's, regenerated with an added f projector that was set by agreement with VASP."], "values": {"mean_charges_e": {"Tm": 2.03, "Mo": 0.98, "S": -0.99}, "mean_basin_volumes_Å3": {"Tm": 15.5, "Mo": 13.1, "S": 22.0}}, "structure": {"cell": {"a": 9.117, "c": 11.253}, "sites": [["Tm", "3a", 0, 0, 0], ["Mo", "18f", 0.0186, 0.1761, 0.4018], ["S", "6c", 0, 0, 0.2364], ["S", "18f", 0.0034, 0.6213, 0.7486]], "relaxed_in": "r²SCAN", "starting_structure": "a calculated one from the Materials Project"}, "ground_state": {"method": "r²SCAN", "program": "our DFT code", "energy_above_hull_meV_per_atom": 0, "magnetic_order_without_4f_moments": "none"}, "notes_on_the_results": {"notes": ["The remaining notes are on the crystal's structure and ground state.", "The ground state's Fermi level lies about 0.2 eV below a gap of about 1.1 eV, with 1 hole between them for every 15 atoms."]}, "run_times": {"this_property": ["Our DFT code, r²SCAN single point with Bader charges (15 atoms, 432 k-points): 13 s on 16 vCPUs (AMD EPYC)."]}}